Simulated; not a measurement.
{"formula": "Cs2Ce2MgSe6", "space_group": "C2/m", "property": "band gap", "method": {"name": "HSE06, without phonons or spin–orbit coupling, but for the values that name the coupling", "program": "dft", "known_error": "In our three tests on gaps that end in an empty f level, HSE06 without spin–orbit coupling lay 0 to 1.1 eV above the measured optical gap."}, "notes": ["The change that spin–orbit coupling makes to the gap is from HSE06 made self-consistent with it.", "Coordinates of k are in the reciprocal axes of the conventional cell.", "The remaining notes are on the crystal's structure and ground state.", "r²SCAN leaves the 4f electron of trivalent Ce at the Fermi level, which can make an insulator a metal. A partly filled 4f shell has several states in r²SCAN, and a calculation can end in one that is up to 0.1 eV per atom above the lowest."], "caution": "The crystal's structure or ground state is in some doubt; see the notes after the results.", "structure": {"cell": {"a": 7.191, "b": 12.392, "c": 8.776, "beta": 105.68}, "sites": [["Cs", "4g", 0, 0.1661, 0], ["Ce", "4h", 0, 0.3333, 0.5], ["Mg", "2c", 0, 0, 0.5], ["Se", "4i", 0.2683, 0, 0.3199], ["Se", "8j", 0.2252, 0.1643, 0.6814]], "relaxed_in": "r²SCAN+rVV10", "starting_structure": "a calculated one from the Alexandria database"}, "values": {"band_gap_eV": 2.03, "gap_type": "indirect, but nearly direct", "valence_top_at": "Γ", "conduction_bottom_at": "zone-boundary point k = (0, 0, 0.5)", "least_direct_gap_eV": 2.04, "least_direct_gap_at": "zone-boundary point k = (0, 0, 0.5)", "band_gap_with_spin_orbit_eV": 1.82, "least_direct_gap_with_spin_orbit_eV": 1.84}, "ground_state": {"method": "r²SCAN+rVV10", "program": "dft", "energy_above_hull_meV_per_atom": 68, "band_gap_eV": 1.25, "magnetic_order": "none"}, "notes_on_the_results": {"notes": ["The remaining notes are on the crystal's structure and ground state.", "Its Ce comes out tetravalent, with no moment, which is doubtful in a compound without N, O, F or Cl: in our tests Ce was trivalent in all 30 such compounds that had a gap and a measured structure, though most of their formulas ask for that. So the real crystal, if it exists, may have moments on Ce, and then a narrower gap or none, whatever the method's usual error."]}, "run_times": {"this_property": ["HSE06 single point with band energies, 2 runs (11 atoms): 3.0 min (12 k-points, bands at 7 k-points) and 8.4 min (45 k-points, bands at 8 k-points) on 16 vCPUs (Intel Xeon).", "r²SCAN+SOC single point with band energies (11 atoms, 18 k-points, with a search for the band edges over many further k-points): 12 s on 16 vCPUs (Intel Xeon).", "HSE06+SOC single point with band energies (11 atoms, 12 k-points, bands at 2 k-points): 4.9 min on 32 vCPUs (Intel Xeon).", "r²SCAN single point, 2 runs (11 atoms): 17 s (24 k-points) and 52 s (96 k-points) on 4 vCPUs (Intel Xeon).", "r²SCAN single point with band energies (11 atoms, 24 k-points, bands at 77 k-points): 25 s on 16 vCPUs (Intel Xeon).", "r²SCAN single point with band energies (11 atoms, 24 k-points, bands at 44 k-points): 28 s on 4 vCPUs (Intel Xeon).", "Together these used 6.0 vCPU-hours."]}}